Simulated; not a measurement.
{"formula": "Ca2FeAlAsO3", "space_group": "P4/nmm", "property": "magnetic moments under pressure", "method": {"name": "r²SCAN, from cells of slightly less and more volume with the shape and atoms relaxed, at 0 K", "program": "dft", "known_error": "In our tests of r²SCAN on three strongly magnetic metals, the net moment's fall with pressure was within 12% of the measured one in two of them, but three times too small in YFe₂, and in 29 crystals whose d ln m/d ln V was 1 or more, another meta-GGA found no magnetic order in half, and typically differed by a factor of two in the rest."}, "notes": ["The remaining notes are on the crystal's structure and ground state.", "In square sheets of Fe in tetrahedra, r²SCAN gives moments that are too large, and often a gap. Real crystals with such sheets are mostly metals, with smaller moments or, as in FeSe and LiFeAs, no magnetic order.", "r²SCAN can give a metal moments that are too large, or that the real one lacks, and can choose the wrong order."], "caution": "The crystal's structure or ground state is in some doubt; see the notes after the results.", "structure": {"origin_choice": 2, "cell": {"a": 3.7, "c": 15.621}, "sites": [["Ca", "2c", 0.25, 0.25, 0.2052], ["Ca", "2c", 0.25, 0.25, 0.4202], ["Fe", "2a", 0.75, 0.25, 0], ["Al", "2c", 0.25, 0.25, 0.6793], ["As", "2c", 0.25, 0.25, 0.8987], ["O", "2c", 0.25, 0.25, 0.5645], ["O", "4f", 0.75, 0.25, 0.3002]], "relaxed_in": "r²SCAN", "starting_structure": "a calculated one from the Materials Cloud three-dimensional crystals database, as copied in the data set Massive Atomic Diversity"}, "values": {"log_moment_slope_with_log_volume": 0.82, "hydrostatic_bulk_modulus_GPa": 108}, "ground_state": {"method": "r²SCAN", "program": "dft", "energy_above_hull_meV_per_atom": 0, "magnetic_order": "antiferromagnetic"}, "notes_on_the_results": {"notes": ["With 2% less and more volume (steps of 0.02 in ln V), and the shape and atoms relaxed, in the same magnetic order, the pressure changes by +2.26 and −2.08 GPa, which is a bulk modulus of 108 GPa. Each 1% of volume changes a by 0.26% and c by 0.48%.", "The integral of the spin density's size, which is 0.38 μB per atom, changes by −1.70% when squeezed and by +1.57% when stretched, so d ln m/d ln V is 0.82.", "The remaining notes are on the crystal's structure and ground state.", "In its magnetic order, a distortion strains the crystal by up to 1.0% and shifts atoms by up to 0.09 Å, which is averaged out in the structure that is given."]}, "run_times": {"this_property": ["r²SCAN relaxation in a fixed cell, 7 runs (32 atoms, 216 k-points, spin-polarised): from 52 s (1 step) to 2.0 min (6 steps) on 16 vCPUs (AMD EPYC), summing to 10 min."]}}